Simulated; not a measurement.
{"material": "amorphous Zn₆₁Ga₂₆W₁₃ oxide", "nominal_atomic_percent": {"Ga": 10.88, "O": 58.16, "W": 5.44, "Zn": 25.52}, "how_its_cells_were_made": "The learned potential PET-MAD-S 1.6 cooled 6 melts of about 101 atoms (starting temperature 2800 to 3300 K) at 61 to 72 K/ps, with its pressure corrected to DFT's, to 45% of their starting temperature, and then to 300 K in a few ps. VASP, in r²SCAN+rVV10 without spin, then relaxed each glass's atoms and volume at 0 K. Springs kept the hot anions from pairing. So fast a quench leaves more disorder than a real glass has, and the composition may really crystallise or unmix.", "cell": "Number 2 of 6. One cell's values scatter about the glass's.", "atoms_in_the_cell": {"Ga": 12, "O": 59, "W": 5, "Zn": 26}, "structure": {"method": "A learned potential's quench, last relaxed in r²SCAN+rVV10 by our DFT code.", "cubic_cell_side_angstrom": 10.779, "positions_angstrom": {"Ga": [[4.13, 10.25, 5.94], [1.47, 8.71, 9.09], [1.99, 8.25, 2.89], [2.11, 2.7, 2.26], [5.1, 4.82, 10.03], [8.67, 1.52, 8.3], [6.77, 7.6, 9.94], [1.73, 5.4, 4.0], [6.03, 4.54, 7.1], [3.0, 5.6, 1.05], [6.08, 10.31, 8.45], [0.92, 0.94, 8.34]], "O": [[1.94, 7.22, 4.41], [9.25, 7.12, 4.84], [3.32, 2.55, 6.62], [2.94, 9.38, 9.93], [6.08, 3.58, 0.37], [5.71, 8.55, 8.77], [8.55, 1.97, 6.55], [0.74, 2.87, 1.1], [3.96, 6.38, 9.84], [8.81, 3.36, 4.32], [7.86, 2.61, 9.47], [9.68, 9.94, 5.33], [2.69, 4.52, 2.63], [8.62, 2.6, 1.73], [9.91, 5.83, 8.92], [2.29, 10.35, 6.11], [10.3, 1.79, 9.16], [0.47, 0.02, 0.8], [4.72, 10.26, 4.19], [7.84, 4.83, 7.21], [5.39, 0.44, 6.9], [2.83, 7.41, 1.55], [2.58, 4.55, 5.38], [1.18, 5.5, 0.33], [0.34, 10.01, 8.43], [4.1, 8.5, 6.5], [5.14, 6.07, 6.86], [7.91, 10.6, 8.36], [3.38, 1.48, 1.38], [2.64, 2.03, 3.92], [5.16, 3.74, 8.51], [0.21, 7.89, 10.17], [3.49, 4.01, 0.15], [5.89, 3.41, 5.64], [0.01, 1.05, 3.62], [9.35, 4.51, 0.08], [0.07, 5.19, 3.29], [7.14, 8.35, 2.84], [5.81, 7.99, 0.82], [7.01, 8.75, 5.71], [1.72, 7.48, 7.7], [0.77, 1.95, 6.66], [8.19, 8.65, 10.38], [8.98, 10.31, 2.24], [5.07, 6.99, 3.85], [6.44, 0.42, 1.19], [7.31, 5.49, 2.73], [5.52, 2.81, 3.18], [0.19, 4.63, 6.36], [4.93, 5.73, 1.52], [5.11, 0.74, 9.51], [9.3, 6.76, 1.22], [0.11, 8.48, 2.63], [6.8, 5.79, 9.87], [7.38, 0.76, 4.3], [1.98, 10.08, 3.08], [1.86, 4.17, 8.4], [9.34, 8.04, 7.48], [2.41, 1.57, 9.2]], "W": [[10.74, 10.35, 2.39], [10.38, 6.21, 10.68], [1.76, 3.54, 6.76], [8.81, 8.5, 5.85], [6.08, 6.83, 2.42]], "Zn": [[9.19, 1.31, 4.78], [1.85, 3.23, 10.22], [5.5, 7.45, 5.68], [4.17, 7.22, 8.1], [6.66, 1.59, 5.92], [2.18, 8.32, 6.01], [6.58, 9.84, 3.93], [7.15, 1.55, 2.54], [3.99, 8.09, 0.08], [8.21, 4.58, 9.09], [4.28, 2.03, 8.25], [4.15, 3.1, 4.71], [6.97, 3.84, 3.99], [7.69, 4.3, 1.08], [9.82, 6.82, 3.04], [7.46, 9.58, 1.13], [0.28, 6.24, 7.48], [6.5, 1.73, 10.53], [9.36, 9.35, 9.07], [9.11, 3.96, 6.11], [4.66, 3.09, 1.53], [3.36, 0.4, 10.5], [3.67, 0.4, 2.95], [9.96, 3.6, 2.74], [9.74, 2.49, 0.11], [1.48, 0.78, 4.93]]}}, "density": {"method": "The volume that VASP's r²SCAN+rVV10 gave after the learned potential's quench.", "known_error": "It was 4% from the measured density (root mean square) in 45 oxide glasses and dense films.", "g_per_cm3": 5.83}, "thermal_conductivity": {"method": "Calculated by the harmonic theory of Allen and Feldman, in r²SCAN+rVV10 without spin, by our plane-wave PAW DFT code. That relaxed the cell's atoms again at its volume, to 0.003 eV/Å, and found its force constants by perturbation theory, at 500 eV and Γ. They were interpolated to 4×4×4 wavevectors, with the long-ranged forces of the Born charges. A mode's diffusivity sums its couplings to the others by the heat flux, and we gave that sum's delta function a Gaussian's standard deviation of 0.93 meV, which is four spacings of the lower half of the modes. The modes have Bose–Einstein statistics, and the structure is frozen at every temperature. Anharmonicity, the long free paths of sound waves, any electrons' heat and a film's interfaces are left out.", "known_error": "It usually reads low, and it failed its check on films. For about 55 bulk oxide glasses at room temperature, it gave a median 0.8 of the measured value, and 0.65 to 1.1 for eight in ten. About a quarter of those were measured as diffusivities, which we multiplied by our own heat capacities. For 19 oxide and nitride films the median was 0.8 too, but that range was 0.5 to 1.6, and it predicted the changes between one laboratory's films no better than assuming none. In–Zn and In–Ga–Zn oxides read 0.45 to 0.75, and no oxide of Hf or Zr could be checked. Other temperatures are nearly unchecked, and the cold values can be much lower still, as Si₃N₄'s was at 100 K.", "at_300_k_w_per_m_k": 0.71, "along_x_y_and_z_at_300_k_w_per_m_k": [0.686, 0.703, 0.741], "by_temperature_w_per_m_k": {"100 K": 0.435, "150 K": 0.551, "200 K": 0.625, "250 K": 0.675, "300 K": 0.71, "400 K": 0.753, "500 K": 0.777, "600 K": 0.791}}, "dielectric_response": {"method": "Perturbation theory in r²SCAN+rVV10 by our DFT code, on a shifted 2×2×2 mesh, with the ions' part from the harmonic modes at Γ. One soft mode can dominate that part in a cell.", "known_error": "These weren't themselves checked against measurements. In 356 oxide cells both constants were a median 2% above those of a method in VASP, whose static constant erred by about 25% against measured oxides. That one was 1.6 to 1.8 times too high for five of nine films with much La or Zr, and only 0.4 to 0.6 of the four highest measured constants, those of Nb₂O₅, SrTa₂O₆, LaLuO₃ and a bismuth borate.", "electronic_dielectric_constant": 3.95, "static_dielectric_constant": 13.5, "mean_born_charges_e": {"Ga": 2.92, "O": -1.98, "W": 4.94, "Zn": 2.2}}, "run_times": ["r²SCAN+rVV10 relaxation, perturbation theory with a field and Allen–Feldman sums in our DFT code (102 atoms): 753 s on 16 vCPUs (AMD EPYC)."]}